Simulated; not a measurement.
{"formula": "LaScNi2", "space_group": "R-3m", "property": "Bader charges", "method": {"name": "r²SCAN, with Bader's analysis of the density", "program": "our DFT code", "known_error": "In our tests on over 100 crystals, our DFT code's and VASP's mean charges of an element differed by 0.01 e in the median, and by about 0.3 e at most, in perchlorates, where our DFT code's match a calculation with all the electrons."}, "notes": ["A Bader charge is not an oxidation state: in a salt it's usually smaller, and in an alloy it also counts how the atoms share the space.", "Our own script averages the atoms' charges, and gives any maximum of the density on a bond between two like atoms of a non-metal or metalloid to those atoms.", "Electrons between the atoms, as in an electride, count as an atom's unless the density has a maximum there."], "structure": {"cell": {"a": 4.418, "c": 14.252}, "sites": [["La", "3a", 0, 0, 0], ["Sc", "3b", 0, 0, 0.5], ["Ni", "6c", 0, 0, 0.2076]], "relaxed_in": "r²SCAN", "starting_structure": "a calculated one from the Alexandria database"}, "values": {"mean_charges_e": {"La": 1.24, "Sc": 1.34, "Ni": -1.29}, "mean_basin_volumes_Å3": {"La": 23.6, "Sc": 12.7, "Ni": 22.0}}, "ground_state": {"method": "r²SCAN", "program": "our DFT code", "energy_above_hull_meV_per_atom": 112, "magnetic_order": "none"}, "run_times": {"this_property": ["Our DFT code, r²SCAN single point with Bader charges (4 atoms, 2,700 k-points): 39 s on 4 vCPUs (Intel Xeon)."]}}